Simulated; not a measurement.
{"formula": "Ca2PtAu", "space_group": "P2_1/m", "property": "orbital make-up of the electronic states", "method": {"name": "r²SCAN, with Löwdin's projections of the states", "program": "our DFT code", "known_error": "In our tests on 61 crystals, our DFT code and VASP agreed within 0.05 eV on a centre and 1 point on a share nine times in ten, but another choice of orbitals often changes a share by 10 to 60% of itself, and typically moves a centre by 0.1 eV, or by 0.3 for an early metal's d and 0.7 for a metal's p."}, "notes": ["Our DFT code projects the states on free atoms' orbitals, made orthogonal by Löwdin's method, and our own script averages over energy, so counts and shares are approximate.", "A shell's centre is the mean energy of the middle 80% of its filled states, over all its element's atoms, and its marks are the means around their 10% and 90% points. Its count includes its share of the bonds, so a formally empty shell has one too.", "Energies are from the Fermi level, and states are counted down to −12 eV. A shell may have gaps between its marks, so its centre is a mean and needn't be a level. Weight in a distant band can pull a mark far out, and the centre too.", "Densities of states are of both spins, and are converged to about 5%, except beside narrow peaks and in dips. Those at the Fermi level are averaged over about 0.1 eV, so beside a steep edge they take in its tail.", "The empty d shell of Ca is projected on for the shares, and not for the counts.", "The d shell of Ca is wide enough to take in part of the neighbours' states, so its weight at the Fermi level can be too high.", "These states are calculated without spin–orbit coupling, which would split Au 5d and Pt 5d."], "caution": "Some of these results are doubtful; see the notes after them.", "structure": {"cell": {"a": 5.788, "b": 4.438, "c": 7.935, "beta": 110.36}, "sites": [["Ca", "2e", 0.2113, 0.25, 0.4343], ["Ca", "2e", 0.2269, 0.25, 0.9245], ["Pt", "2e", 0.6529, 0.25, 0.2898], ["Au", "2e", 0.666, 0.25, 0.7891]], "relaxed_in": "r²SCAN", "starting_structure": "a calculated one from the Alexandria database"}, "values": {"filled_shells": {"Pt 5d": {"electrons_per_atom": 9.5, "centre_eV": -2.69, "lower_mark_eV": -4.3, "upper_mark_eV": -2.1}, "Au 5d": {"electrons_per_atom": 9.8, "centre_eV": -4.92, "lower_mark_eV": -5.3, "upper_mark_eV": -3.5}}, "states_at_the_fermi_level_per_eV_per_atom": 0.34, "mean_states_per_eV_per_atom_in_ranges_from_the_fermi_level": {"−1.5 to 0 eV": 0.2, "−0.3 to 0 eV": 0.31, "0 to 0.3 eV": 0.36, "0 to 1.5 eV": 0.6}, "shares_at_the_fermi_level_percent": {"Ca 3d": 36, "Pt 5d": 8, "Au 5d": 2, "the rest": 54}, "states_at_the_fermi_level_per_eV_per_atom_of_its_element": {"Ca 3d": 0.24, "Pt 5d": 0.1, "Au 5d": 0.03}}, "ground_state": {"method": "r²SCAN", "program": "our DFT code", "energy_above_hull_meV_per_atom": 0, "magnetic_order": "none"}, "notes_on_the_results": {"notes": ["Within 1.5 eV of the Fermi level the density of states, per eV and atom and averaged over about 0.1 eV, is highest (1.03) at +1.25 eV. Within 1.5 eV of the Fermi level it is lowest (0.066) at −1.20 eV.", "The rest of the states lies in shells that aren't named, such as most elements' outer s, or in no orbital, as between the atoms. At the Fermi level it is so large that the named shells are a poor description. Most metals' empty p shells aren't projected on, so their neighbours' counts and shares take in part of that weight."]}, "run_times": {"this_property": ["Our DFT code, r²SCAN single point with density of states, 2 runs (8 atoms, 280 k-points, 1,620-point k-mesh for the density of states): 29 to 30 s each on 16 vCPUs (AMD EPYC).", "Of these, the runs added for the analysis of the shells (methods run: r²SCAN) used 8.0 vCPU-minutes.", "Of these, the runs added for the analysis of the Fermi level (methods run: r²SCAN) used 7.7 vCPU-minutes.", "A calculation may also rest on runs that weren't added for it."]}}